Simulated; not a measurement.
{"formula": "La3Gd5O12", "space_group": "I2_12_12_1", "property": "surface energy and band edges", "of": {"face": "(1 0 1)", "terminations": ["O, with GdO at 0.14 Å, La2O2 at 0.35 Å, GdO at 0.54 Å, O at 0.66 Å and GdO at 2.04 Å beneath it as cut", "LaO2, with Gd2O2 at 0.17 Å beneath it as cut"]}, "method": {"name": "r²SCAN on a slab, with HSE06 for the band edges that are marked so", "program": "dft", "known_error": "Magnets with a gap are untested, and on ten faces of other crystals ionisation energies were on average 0.8 eV too low in r²SCAN and 0.4 eV off in HSE06, and up to 1.7 and 1.1 too low."}, "notes": ["The slab was started in the crystal's magnetic order, and no other was tried at the face.", "The band edges are the crystal's own, and leave out the face's states in the gap, which either side may hold.", "The moments are sizes, for each element's outermost atoms, however deep those lie. Each is within a sphere whose radius is about 0.4 of its atom's shortest bond, so a change in that bond at the face changes the value by that alone.", "The cut breaks 7.0 Gd–O (2.30 to 2.46 Å) and 7.0 La–O (2.38 to 2.49 Å) bonds per nm², for the two new faces together.", "The slab's two sides differ, so its energy and stress are their means, and any pair of numbers is in the order of the terminations.", "The slab's atoms weren't shaken in DFT, so any distortion that orders the orbitals at the face may have been missed. In our tests with a U on six faces whose ions have a choice of orbitals, shaking lowered two surface energies, by 12 and 23%.", "The slab is bare and stoichiometric. A learned potential (PET-OMat, with Tb for Gd) chose its cut and starting positions, from which r²SCAN relaxed it, with its middle held. A reconstruction may have been missed.", "The remaining notes are on the crystal's structure and ground state.", "The gap in r²SCAN is typically 20 to 30% too narrow, by our tests.", "r²SCAN can choose the wrong magnetic order, or give one to a crystal that really has none."], "caution": "Some of these results are doubtful; see the notes after them.", "values": {"mean_surface_energy_J_per_m2": 1.05, "ionisation_energy_eV": [4.52, 4.54], "electron_affinity_eV": [0.49, 0.51], "ionisation_energy_hse06_eV": [5.22, 5.25], "electron_affinity_hse06_eV": [0.07, 0.09], "filled_surface_states_above_valence_top_eV": 0.22, "empty_surface_states_below_conduction_bottom_eV": 0.58, "mean_tensile_surface_stress_averaged_over_directions_N_per_m": 0.4, "outer_atoms_move_out_from_slab_middle_A": [{"O": -0.14}, {"O": -0.07, "La": -0.06}], "moment_within_spheres_of_topmost_atoms_μB": [{"Gd": 6.77}, {"Gd": 6.8}], "their_moment_within_spheres_in_the_crystal_μB": [{"Gd": 6.85}, {"Gd": 6.86}]}, "structure": {"cell": {"a": 11.013, "b": 11.004, "c": 11.021}, "sites": [["La", "4a", 0.0259, 0, 0.25], ["La", "8d", 0.2456, 0.248, 0.747], ["Gd", "4a", 0.5291, 0, 0.25], ["Gd", "4b", 0.25, 0.0315, 0], ["Gd", "4b", 0.25, 0.5278, 0], ["Gd", "4c", 0, 0.25, 0.4737], ["Gd", "4c", 0, 0.25, 0.9696], ["O", "8d", 0.1031, 0.355, 0.6204], ["O", "8d", 0.1104, 0.1524, 0.1169], ["O", "8d", 0.1187, 0.1044, 0.8536], ["O", "8d", 0.1246, 0.3897, 0.3583], ["O", "8d", 0.1464, 0.1199, 0.3989], ["O", "8d", 0.1462, 0.3803, 0.8935]], "relaxed_in": "r²SCAN", "starting_structure": "a guess, made by putting other elements into another crystal's structure, and relaxing or resizing it with learned potentials", "slab": {"atoms": 120, "thickness_A": 23.4, "surface_cell": {"a": 9.54, "b": 9.54, "gamma": 70.5}}}, "ground_state": {"method": "r²SCAN", "program": "dft", "energy_above_hull_meV_per_atom": 14, "magnetic_order": "ferrimagnetic", "kind_of_order_is_decided_in_this_method": false}, "notes_on_the_results": {"notes": ["The lowest of the face's empty states lies only 1.07 eV under the lower of the two vacuum levels. If it's on that side, it may reach well outside the face.", "Another cut of this face gives 1.11 J/m², as the mean of its two sides.", "The remaining notes are on the crystal's structure and ground state.", "The magnetic order is undecided, since the lowest states are too close to rank with confidence.", "The gap depends on the order: in r²SCAN and on the same k-points, another state, with opposed spins and no net moment, has a gap that is 0.05 eV wider."]}, "run_times": {"this_property": ["The learned potential PET-OMat, first guess at the structure, which DFT may not use (40 atoms): 11 s on 4 vCPUs (AMD EPYC).", "The learned potential PET-OMat, screening and relaxations of candidate slabs, 4 runs: from 1.7 min (at most 96 atoms, 1 face) to 8.5 min (at most 200 atoms, 7 faces) on 16 vCPUs (AMD EPYC), summing to 16 min.", "r²SCAN single point, 22 runs (spin-polarised): from 32 s (40 atoms, 32 k-points) to 13 min (240 atoms, 4 k-points, cell with vacuum) on 16 vCPUs (AMD EPYC), summing to 88 min.", "r²SCAN single point (240 atoms, 4 k-points, spin-polarised, cell with vacuum): 16 min on 32 vCPUs (Intel Xeon).", "r²SCAN relaxation in a fixed cell, 2 runs (4 k-points, spin-polarised, cell with vacuum): 6.3 min (160 atoms, 5 steps) and 19 min (240 atoms, 8 steps) on 32 vCPUs.", "r²SCAN relaxation in a fixed cell, 8 runs (4 k-points, spin-polarised, cell with vacuum): from 1.8 min (80 atoms, 5 steps) to 5.2 min (120 atoms, 6 steps) on 16 vCPUs (AMD EPYC), summing to 26 min.", "r²SCAN single point with band energies (240 atoms, 4 k-points, bands at 14 k-points, spin-polarised, cell with vacuum): 19 min on 32 vCPUs (AMD EPYC).", "r²SCAN single point with band energies (40 atoms, 2×2×2 k-mesh, bands at 1 k-point, spin-polarised): 48 s on 4 vCPUs (AMD EPYC).", "r²SCAN single point with band energies, 5 runs (spin-polarised): from 25 s (40 atoms, 16 k-points, bands at 1 k-point) to 11 min (120 atoms, 9 k-points, bands at 14 k-points, cell with vacuum) on 16 vCPUs (AMD EPYC), summing to 44 min.", "HSE06 single point with band energies (40 atoms, 2×2×2 k-mesh, bands at 2 k-points, spin-polarised): 61 s on 32 vCPUs (AMD EPYC).", "HSE06 single point, 5 runs (spin-polarised, cell with vacuum): from 6.6 min (80 atoms, 4 k-points) to 8.2 min (160 atoms, 1 k-point) on 16 vCPUs (AMD EPYC), summing to 38 min.", "Together these used 89 vCPU-hours.", "These runs were for 5 cuts of its faces together."]}}